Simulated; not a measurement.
{"formula": "Ca3YMg4", "space_group": "P4/mmm", "property": "electron–phonon coupling and superconductivity", "method": {"name": "An attempt at harmonic phonons and their coupling to the electrons by linear response in r²SCAN, without spin–orbit coupling, and then at the isotropic Eliashberg equations, with an assumed μ* of 0.13, the conventional value (arXiv:cond-mat/9604124), which we take at the phonons' root mean square energy", "program": "dft", "known_error": "In our tests on 39 superconductors it gave 0.3 to 5.5 times the measured transition temperature, and typically 1.3 times, on 20 its λ was typically 1.5 times the value inferred from experiment, and a few metals that hardly superconduct, or don't, got transitions of up to 12 K."}, "notes": ["The DFT code relaxed the crystal again in r²SCAN, where its volume is the same. Linear response gave its harmonic phonons and their coupling to the electrons, on a mesh that stands for a supercell 12 Å wide. The electrons' smearing of 0.4 eV, with which the phonons were calculated, can hide a weak charge-density wave. For the sums over the Fermi surface, the phonons and their coupling were interpolated onto a much denser mesh."], "caution": "Some of these results are doubtful; see the notes after them.", "structure": {"cell": {"a": 3.917, "c": 15.825}, "sites": [["Ca", "1a", 0, 0, 0], ["Ca", "2g", 0, 0, 0.2561], ["Y", "1b", 0, 0, 0.5], ["Mg", "2h", 0.5, 0.5, 0.1267], ["Mg", "2h", 0.5, 0.5, 0.3846]], "relaxed_in": "r²SCAN", "starting_structure": "a calculated one from the Alexandria database"}, "values": {"electron_phonon_coupling_lambda": null, "superconducting_temperature_K": null}, "ground_state": {"method": "r²SCAN", "program": "dft", "energy_above_hull_meV_per_atom": 16, "magnetic_order": "ferromagnetic", "kind_of_order_is_decided_in_this_method": false}, "notes_on_the_results": {"notes": ["No value is given. The ground state has moments, which a run in PBEsol didn't keep, and this calculation is of the crystal without them.", "The run's numbers follow all the same. They may be far off.", "Coupling: λ = 0.30, with 0.83 states per eV per atom at r²SCAN's Fermi level. The phonons that couple have a logarithmic mean of 14.4 meV and a root mean square of 17.5 meV, so λ⟨ω²⟩ = 91 meV². That product goes inversely as the mass of the atoms that move, so it weighs light atoms most, and compares the strength of scattering only between crystals of like masses. The highest phonon is 26.7 meV.", "Phonons under 16.2 meV give half of λ. By wavevector, the 40% of the zone that couples most strongly gives half. The three lowest of the 24 branches give 25%. By the atoms that move, Ca gives 0.10, Y gives 0.05 and Mg gives 0.14.", "Transition: the isotropic Eliashberg equations give none down to 0.1 K with an assumed repulsion of μ* = 0.13, or even 0.10.", "The coupling makes the electrons 1 + λ = 1.30 times as heavy, and with that their heat capacity over the temperature is γ = 20.35 mJ/(mol K²) per formula unit. The bands alone give a plasma energy of E = 4.3 eV and a Fermi speed of v = 0.51 × 10⁶ m/s, in the mean over directions. With no isotropic transition, no gap, penetration depth or coherence length is given.", "With an eighth of the points on the mesh for the Fermi surface, λ comes out 2% higher. The full mesh's density of states is within 3% of the converged one. The phonons' own mesh wasn't refined. The phonons were calculated directly at none of the wavevectors that would double the primitive cell, so an instability there could be missed.", "The remaining notes are on the crystal's structure and ground state.", "The magnetic order is undecided, since the lowest states are too close to rank with confidence. DFT often gives a metal weak moments that the real one lacks, so this one's may not be real."]}, "run_times": {"this_property": ["r²SCAN single point, 2 runs (8 atoms): 10 s (32 k-points) and 24 s (392 k-points) on 4 vCPUs (Intel Xeon).", "r²SCAN relaxation (8 atoms, 196 k-points, 5 steps): 31 s on 4 vCPUs (Intel Xeon).", "r²SCAN DFPT electron–phonon coupling with its ground state, Boltzmann resistivity and Eliashberg equations (8 atoms, 243 k-points, 9-point q-mesh, 4,608-point fine k- and q-mesh): 12 min on 60 vCPUs (Intel Xeon).", "Together these used 12 vCPU-hours."]}}